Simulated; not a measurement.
{"formula": "In3AsS2", "space_group": "Immm", "property": "Bader charges", "method": {"name": "r²SCAN, with Bader's analysis of the density", "program": "our DFT code", "known_error": "In our tests on over 100 crystals, our DFT code's and VASP's mean charges of an element differed by 0.01 e in the median, and by about 0.3 e at most, in perchlorates, where our DFT code's match a calculation with all the electrons."}, "notes": ["Sites are numbered by element in the order of the structure's list, and are given only where an element's atoms differ by 0.05 e or more.", "A Bader charge is not an oxidation state: in a salt it's usually smaller, and in an alloy it also counts how the atoms share the space.", "Our own script averages the atoms' charges, and gives any maximum of the density on a bond between two like atoms of a non-metal or metalloid to those atoms.", "Electrons between the atoms, as in an electride, count as an atom's unless the density has a maximum there."], "structure": {"cell": {"a": 3.971, "b": 5.615, "c": 12.091}, "sites": [["In", "2a", 0, 0, 0], ["In", "4i", 0, 0, 0.3354], ["As", "2d", 0.5, 0, 0.5], ["S", "4j", 0.5, 0, 0.1785]], "relaxed_in": "r²SCAN", "starting_structure": "a calculated one from the Alexandria database"}, "values": {"mean_charges_e": {"In": 0.98, "As": -0.82, "S": -1.06}, "charges_of_unlike_sites_e": {"In1": 0.85, "In2": 1.04}, "mean_basin_volumes_Å3": {"In": 19.3, "As": 26.2, "S": 25.4}}, "ground_state": {"method": "r²SCAN", "program": "our DFT code", "energy_above_hull_meV_per_atom": 109, "magnetic_order": "none"}, "run_times": {"this_property": ["Our DFT code, r²SCAN single point with Bader charges (6 atoms, 648 k-points): 14 s on 4 vCPUs (AMD EPYC)."]}}